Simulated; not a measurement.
{"formula": "Gd2SnI2", "space_group": "P-3m1", "property": "lattice thermal conductivity", "of": {"temperature_K": 600}, "method": {"name": "the phonons' Boltzmann equation with three-phonon, four-phonon and isotope scattering but none by spins, and wave-like tunnelling between branches, on forces from r²SCAN+rVV10", "program": "The DFT code, phono3py 4.13 and FourPhonon 1.3, with our own scripts for the force constants", "known_error": "In our test of r²SCAN+rVV10 near 300 K on 14 crystals of layers or chains, and none of molecules, it was typically a factor of 1.4 from the measured value, and mostly too high. None of those was a metal or a magnet, or held hydrogen."}, "notes": ["The crystal is taken as perfectly ordered, and any mixing of its elements on one kind of site, as in a solid solution, would usually lower the conductivity, and greatly if their masses differ widely.", "The conductivity is a mean over directions, for the perfect lattice as it is at 0 K, whether or not that survives to this temperature.", "The force constants were fitted to the forces in 114 randomly displaced supercells, without the long-range forces of Born charges, for which the crystal's gap in r²SCAN+rVV10 is too narrow.", "Across weak bonds the value is the least sure: in three layered crystals, other random supercells moved it by 11 to 24%, and the ratio of the best direction to the worst by up to 37%.", "The forces are those of the antiferromagnetic state that was calculated, at 0 K. Heat that the spins carry is left out, and so is their scattering of phonons. That scattering would lower the lattice's part, above all where the spins are disordered. In our test at 300 K, MnF₂, MnO and MnTe, and NiO and Fe₂O₃ with a U, came out at 0.7 to 1.4 times their measured conductivities, but Cr₂O₃ at 3.4 times.", "The strongest bonds set the cubic forces' share, which says little of a loosely held atom.", "The carriers' medians are weighted by the heat that each mode carries, and that of the free path needn't be the product of the other two. These medians follow whichever modes still carry the heat, so more scattering can raise them.", "The carriers' speed along a direction is only its part that way, and the figures that name no direction are of the mean.", "Branches are counted from the lowest at each wavevector.", "The phonons' mesh has 2,527 wavevectors, and a listed mode's share of the heat is that of all its equivalent wavevectors together. The modes nearest Γ also stand for the longer waves that the mesh misses, so their shares, and those of the lowest frequencies, depend on the mesh. The four-phonon rates are sampled at random, so the lifetime and share of a mode that is scattered mostly that way can be far off.", "Tunnelling between branches is in the conductivity, and is left out of the shares of the heat and of the medians.", "The heat capacity and the diffusivity too are the vibrations' alone.", "Wavevectors q are in the reciprocal axes of the conventional cell.", "The values leave out spin–orbit coupling.", "The remaining notes are on the crystal's structure and ground state.", "With spin–orbit coupling a gap in r²SCAN+rVV10 is usually too narrow, so it needn't be nearer the real one than the gap without.", "r²SCAN+rVV10 can choose the wrong magnetic order, or give one to a crystal that really has none."], "caution": "Some of these results are doubtful; see the notes after them.", "structure": {"cell": {"a": 4.399, "c": 10.733}, "sites": [["Gd", "2d", "1/3", "2/3", 0.1601], ["Sn", "1a", 0, 0, 0], ["I", "2d", "1/3", "2/3", 0.6597]], "relaxed_in": "r²SCAN+rVV10", "starting_structure": "a calculated one, made by putting other elements into a structure from the Materials Project or the Crystallography Open Database and relaxing it with the learned potential PET-OMat"}, "values": {"conductivity_W_per_m_K": 1.7, "conductivity_by_axis_W_per_m_K": {"a": 2.3, "b": 2.3, "c": 0.34}, "isotopically_pure_conductivity_W_per_m_K": 1.7, "conductivity_in_100_nm_grains_W_per_m_K": 1.3, "conductivity_by_axis_within_one_100_nm_grain_W_per_m_K": {"a": 1.9, "b": 1.9, "c": 0.24}, "frequency_below_which_heat_is_carried_in_100_nm_grains_cm-1": {"50%": 42, "90%": 104}, "percent_of_heat_by_the_lowest_three_branches_in_100_nm_grains": 75, "lattice_thermal_diffusivity_mm2_per_s": 1.4, "isochoric_heat_capacity_MJ_per_m3_K": 1.15, "heat_carriers": {"median_free_path_nm": 16, "median_speed_km_per_s": 1.4, "median_lifetime_ps": 11, "percent_of_heat_capacity_that_carries_half_the_heat": 3.6}, "heat_carriers_along_the_best_direction": {"median_speed_km_per_s": 1.2, "median_lifetime_ps": 11, "percent_of_heat_capacity_that_carries_half_the_heat": 2.4}, "heat_carriers_along_the_worst_direction": {"median_speed_km_per_s": 0.76, "median_lifetime_ps": 34, "percent_of_heat_capacity_that_carries_half_the_heat": 0.18}, "frequency_below_which_heat_is_carried_cm-1": {"50%": 37, "90%": 91}, "percent_of_heat_by_frequency_cm-1": {"0 to 20": 22, "20 to 40": 31, "40 to 60": 25, "60 to 80": 10, "80 to 100": 3, "100 to 120": 3, "120 to 140": 3, "over 140": 2}, "percent_of_heat_by_branch": {"1": 24, "2": 26, "3": 29, "4": 3, "5": 3, "6": 3, "7 to 15": 12}, "modes_that_carry_the_most_heat": [{"branch": 3, "at": "q = (1/19, 0, 0)", "equivalent_wavevectors": 6, "frequency_cm-1": 14, "speed_km_per_s": 2.9, "lifetime_ps": 64, "percent_of_heat": 3.5}, {"branch": 3, "at": "q = (1/19, 0, 1/7)", "equivalent_wavevectors": 6, "frequency_cm-1": 15, "speed_km_per_s": 2.5, "lifetime_ps": 47, "percent_of_heat": 1.7}, {"branch": 2, "at": "q = (1/19, 0, 0)", "equivalent_wavevectors": 6, "frequency_cm-1": 8, "speed_km_per_s": 1.7, "lifetime_ps": 67, "percent_of_heat": 1.2}, {"branch": 3, "at": "q = (0, 1/19, 1/7)", "equivalent_wavevectors": 6, "frequency_cm-1": 15, "speed_km_per_s": 2.5, "lifetime_ps": 34, "percent_of_heat": 1.2}, {"branch": 3, "at": "q = (1/19, 1/19, 1/7)", "equivalent_wavevectors": 12, "frequency_cm-1": 24, "speed_km_per_s": 2.6, "lifetime_ps": 18, "percent_of_heat": 1.1}, {"branch": 1, "at": "q = (0, 1/19, 1/7)", "equivalent_wavevectors": 6, "frequency_cm-1": 9, "speed_km_per_s": 1.4, "lifetime_ps": 94, "percent_of_heat": 1.0}, {"branch": 2, "at": "q = (0, 1/19, 1/7)", "equivalent_wavevectors": 6, "frequency_cm-1": 9, "speed_km_per_s": 1.5, "lifetime_ps": 72, "percent_of_heat": 0.9}, {"branch": 3, "at": "q = (1/19, 1/19, 0)", "equivalent_wavevectors": 6, "frequency_cm-1": 23, "speed_km_per_s": 2.8, "lifetime_ps": 21, "percent_of_heat": 0.8}], "heat_capacity_weighted_anharmonic_linewidth_percent_of_frequency": 2.0, "cubic_forces_at_classical_thermal_displacements_percent_of_harmonic": 30, "four_phonon_percent_of_heat_carrying_phonons_scattering": 17, "tunnelling_percent_of_conductivity": 4}, "ground_state": {"method": "r²SCAN+rVV10", "program": "dft", "energy_above_hull_meV_per_atom": 0, "magnetic_order": "antiferromagnetic"}, "notes_on_the_results": {"notes": ["The conductivity would be 27% higher without four-phonon scattering, and 5% lower in the relaxation-time approximation.", "Our own correction for the longest sound waves, which phono3py's mesh samples poorly, gives 5% of the conductivity.", "The grains' walls are taken to scatter every phonon. The conductivity in grains includes 0.08 W/(m K) of tunnelling, which was calculated again with the walls' scattering added to the modes' widths. The values by axis within one grain include tunnelling.", "Tunnelling isn't calculated again for the mean values without four-phonon scattering and with one isotope of each element, but is held at 0.07 W/(m K).", "By the fitted force constants, the lowest optical mode at Γ is 55 cm⁻¹, moving the atoms mostly perpendicular to c, with 79% of its kinetic energy on I and 21% on Gd; and the lowest mode of the waves that double the cell, at A, is 12 cm⁻¹, moving the atoms mostly perpendicular to c, with 48% of its kinetic energy on Gd, 34% on I and 18% on Sn. Under 40 cm⁻¹ the fit can be off by tens of cm⁻¹, and can hide a weak instability. A mode can be low because its atoms are heavy, so these shares needn't show which atom is held most loosely.", "A separate calculation of its harmonic spectrum, by frozen waves, found no imaginary mode at its own wavevectors.", "The remaining notes are on the crystal's structure and ground state.", "In r²SCAN+rVV10, a gap as narrow as this crystal's is often half the real one, or less."]}, "run_times": {"this_property": ["Drawing of randomly displaced supercells: 1 s on 4 vCPUs (AMD EPYC).", "r²SCAN+rVV10 single point, 41 runs (spin-polarised): from 35 s (20 atoms, 3×3×3 k-mesh) to 2.7 min (20 atoms, 48 k-points) on 16 vCPUs, summing to 48 min.", "r²SCAN+rVV10 single point, 73 runs (spin-polarised): from 58 s (20 atoms, 3×3×3 k-mesh) to 20 min (30 atoms, 3×3×3 k-mesh) on 4 vCPUs, summing to 5.3 h.", "r²SCAN+rVV10 single point, 4 runs (36 k-points, spin-polarised): from 4 s (20 atoms) to 6 s (30 atoms) on one H100 GPU, summing to 20 s.", "phono3py and FourPhonon, phonon Boltzmann transport with three-phonon scattering and randomly sampled four-phonon processes, after a fit of force constants to given forces (5 atoms, 2,527 three-phonon q-points): 4.2 min on 16 vCPUs (AMD EPYC).", "Together these used 35 vCPU-hours and 20 s of an H100."]}}